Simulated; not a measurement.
{"formula": "C18H10Br2N2O4", "space_group": "P2_1/c", "property": "orbital make-up of the electronic states", "method": {"name": "r²SCAN+rVV10, with Löwdin's projections of the states", "program": "our DFT code", "known_error": "In our tests on 61 crystals, our DFT code and VASP agreed within 0.05 eV on a centre and 1 point on a share nine times in ten, but another choice of orbitals often changes a share by 10 to 60% of itself, and typically moves a centre by 0.1 eV, or by 0.3 for an early metal's d and 0.7 for a metal's p."}, "notes": ["Our DFT code projects the states on free atoms' orbitals, made orthogonal by Löwdin's method, and our own script averages over energy, so counts and shares are approximate.", "A shell's centre is the mean energy of the middle 80% of its filled states, over all its element's atoms, and its marks are the means around their 10% and 90% points. Its count includes its share of the bonds, so a formally empty shell has one too.", "Energies are from the valence-band top, and states are counted down to −12 eV. A shell may have gaps between its marks, so its centre is a mean and needn't be a level. Weight in a distant band can pull a mark far out, and the centre too.", "The shares of the highest filled and the lowest empty state are means over any states that are degenerate with them. Those within 0.3 eV can differ, since a flatter band nearby can outweigh that state.", "The rest of the states lies in shells that aren't named, such as most elements' outer s, or in no orbital, as between the atoms.", "These states are calculated without spin–orbit coupling, which would split Br 4p."], "caution": "Some of these results are doubtful; see the notes after them.", "structure": {"cell": {"a": 12.081, "b": 4.88, "c": 14.307, "beta": 107.22}, "sites": [["C", "4e", 0.0004, 0.0661, 0.1638], ["C", "4e", 0.0414, 0.1997, 0.4537], ["C", "4e", 0.0794, 0.0857, 0.904], ["C", "4e", 0.0808, 0.6443, 0.0689], ["C", "4e", 0.121, 0.4884, 0.6864], ["C", "4e", 0.1608, 0.6948, 0.6404], ["C", "4e", 0.3821, 0.5922, 0.9577], ["C", "4e", 0.4152, 0.1178, 0.54], ["C", "4e", 0.4731, 0.7049, 0.9239], ["H", "4e", 0.0291, 0.731, 0.299], ["H", "4e", 0.1711, 0.041, 0.9216], ["H", "4e", 0.1818, 0.136, 0.2409], ["H", "4e", 0.2525, 0.7367, 0.6562], ["H", "4e", 0.2509, 0.1233, 0.5432], ["O", "4e", 0.2793, 0.6504, 0.9244], ["O", "4e", 0.3329, 0.2097, 0.573], ["N", "4e", 0.1186, 0.0551, 0.5221], ["Br", "4e", 0.4342, 0.5284, 0.3239]], "relaxed_in": "r²SCAN+rVV10", "starting_structure": "a measured one from the Crystallography Open Database"}, "values": {"filled_shells": {"C 2p": {"electrons_per_atom": 2.6, "centre_eV": -5.41, "lower_mark_eV": -9.8, "upper_mark_eV": -1.3}, "H 1s": {"electrons_per_atom": 0.6, "centre_eV": -6.3, "lower_mark_eV": -10.2, "upper_mark_eV": -3.6}, "O 2p": {"electrons_per_atom": 4.6, "centre_eV": -4.38, "lower_mark_eV": -8.8, "upper_mark_eV": -1.1}, "N 2p": {"electrons_per_atom": 3.5, "centre_eV": -4.91, "lower_mark_eV": -10.3, "upper_mark_eV": -1.2}, "Br 4p": {"electrons_per_atom": 5.0, "centre_eV": -2.55, "lower_mark_eV": -5.6, "upper_mark_eV": -0.9}}, "shares_within_0.3_eV_of_the_valence_band_top_percent": {"C 2p": 48, "Br 4p": 30, "O 2p": 20, "the rest": 1}, "shares_within_0.3_eV_of_the_conduction_band_bottom_percent": {"C 2p": 56, "O 2p": 26, "N 2p": 14, "Br 4p": 1, "the rest": 2}, "shares_of_the_highest_filled_state_percent": {"C 2p": 53, "Br 4p": 25, "O 2p": 21, "the rest": 2}, "shares_of_the_lowest_empty_state_percent": {"C 2p": 62, "N 2p": 34, "O 2p": 1, "the rest": 2}}, "ground_state": {"method": "r²SCAN+rVV10", "program": "our DFT code", "energy_above_hull_meV_per_atom": 322, "magnetic_order": "none"}, "notes_on_the_results": {"notes": ["What a shell has below the lowest energy that is counted, as in the 2s bands of N, O and F, is left out, so its count can be short. That limit may run through a band here, so the marks and centres of H 1s and N 2p may depend on it.", "The remaining notes are on the crystal's structure and ground state.", "Its volume ends 6% smaller than in the measured structure from which it began. The calculation leaves out thermal and zero-point expansion.", "In our tests on crystals of molecules, so narrow a gap in r²SCAN+rVV10 was typically 25 to 40% narrower than HSE06's, which may itself be too narrow."]}, "run_times": {"this_property": ["Our DFT code, r²SCAN+rVV10 single point with density of states (72 atoms, 45 k-points, 240-point k-mesh for the density of states): 3.7 min on 16 vCPUs (Intel Xeon)."]}}